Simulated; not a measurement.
{"property": "capture of carriers at a defect's level", "host": "rock-salt MgO", "formula": "MgO", "space_group": "Fm-3m", "defect": "C on a site of O", "symbol": "C_O", "level": "(+3/+2)", "method": "Every value is calculated by DFT, and not measured, in our plane-wave PAW DFT code. Each is under its method's name: the screened hybrid HSE06; DD-r²SCAN, which is r²SCAN with a share of 1/ε∞ = 0.333 of unscreened exact exchange; the middle-range hybrid HISS; or plain r²SCAN, whose gap is too narrow. The cell has 160 sites, on r²SCAN's lattice, with one mean-value k-point and smooth cutoffs centred on 510 eV (HSE06 and HISS) and 540 eV (DD-r²SCAN and r²SCAN). Each charge's start came from a search of many sites, shapes and spins in r²SCAN and HSE06. HSE06 relaxed those starts. To find two states that a downhill path joins, one charge's structure is then given the other charge and relaxed. Each method relaxed both states at those spins, and followed each along the line through the minima, with closed shells kept unpolarised. Lower electronic states were searched for at both minima's structures, and not at the other points. The points take a looser SCF tolerance than the default, which moved a test's energy by under 0.2 meV. Where the carrier leaves its orbital on the defect, the difference of the two curves is extended as a straight line. Levels have Kumagai and Oba's correction (Phys. Rev. B 89, 195205), and count from that method's own band edges. The ions beyond the cell are added, as a second vibration that a point charge displaces, to the relaxation energies, Huang–Rhys factors, light, barriers and cross-sections. Cross-sections follow Alkauskas, Yan and Van de Walle (Phys. Rev. B 90, 075202), on each method's anharmonic curves. All take HSE06's electron–phonon coupling with the bands within 26 meV of the edge, uncorrected for the cell's charge, and a point charge's Sommerfeld factor at HSE06's harmonic mean mass. That analysis is by our own code. There is no spin–orbit coupling, dispersion term, vibrational entropy or narrowing of the gap by vibrations.", "lab_check": {"result": "This kind missed most of the marks that were set before it was compared with measurements. Only its levels passed. The figures are HSE06's, mostly for Si, Ge and GaN, and no gate oxide or silicon nitride was checked.", "levels": "Passed in HSE06 and DD-r²SCAN, and missed in the other two. 55 of 57 were found, and missed by 0.13 eV on average (10% of the gap), and by up to 0.67. DD-r²SCAN's missed by 0.13, HISS's by 0.18 and r²SCAN's by 0.28. Differences within a host missed by 0.14 eV, which is 90% of their mean size, though those over 0.2 eV had the right sign in 93% of pairs. The only three in oxides (Ga₂O₃ and ZnO) were all about 0.4 eV too shallow (34 to 71% of their depth). HSE06's gaps of GaN and AlN are 8% too narrow, and the other hybrids' 5 to 16% too wide. Oxides' gaps may be further off.", "relaxation_energies": "Missed. 20 were too large by 0.17 eV on average (53% of the measured mean), as an offset and not a factor, and the other hybrids' were larger still. In GaN about 0.07 eV of that comes from how the measured ones are defined. Changes within a host were good to 28%, and those over 0.1 eV had the right sign in 96% of pairs. Ten phonon energies were 37% too low, largely as they leave out the ions beyond the cell.", "light": "Missed. All 16 energies were too low, by 0.45 eV on average (17%; DD-r²SCAN's missed by 12% and HISS's by 11%) and by up to 1.3 in ZnO, though changes over 0.2 eV within a host all had the right sign. Ten widths in GaN were within 11% on average, but their order was unreliable.", "cross_sections": "Missed badly. 30 of 44 got a value. The 16 that release under three times their relaxation energy were off by a median factor of 10, and by up to 10⁵. The other 14 were off by a median factor of about 6,000, and by up to 10¹⁰ or more, nearly all too low, as were all 7 at attractive centres.", "barriers": "Missed. The cross-sections' own had a value for only 11, which missed by 0.02 eV on average, or as much as their size. Of the 16 classical barriers on the curves, 8 were under 0.1 eV, and the rest were 0.12 to 2.3 eV. So a high barrier or a small cross-section here doesn't show that the real capture is slow."}, "known_error": "A random sample, of 69 levels of 25 defects, was repeated in HSE06 in a cell about twice as large, at one k-point. In gaps over 2 eV the levels moved by 0.3% of the gap on average, the relaxation energies by 1.5% of their mean and the barriers by 5% of theirs. In narrower gaps those were 1.3%, 7% and 27%, the last mostly in a few cases. Cross-sections typically moved under twofold, but at worst by over 10⁵ (in Ge). By the later, fuller set of those repeats, about one in nine distances between the minima, and one in seven Huang–Rhys factors, moved by 10% or more. Searching 26 crossings in all coordinates changed their barriers by about 20% of their mean, and lowered 5 by over 0.1 eV. In a small cell, VASP's HSE06 repeated 172 sums of the two relaxation energies to 0.3% of their mean in the wider gaps, and to 0.5% in the narrower. In one more it ended in another electronic state, and was 55% higher. A barrier that rests on an extended curve is rough. Searching 47 defects again, with three times the random moves, found a state that was over 0.1 eV lower at 5 of their 154 stable charges (3%), all in oxides.", "definitions": "Q is the mass-weighted distance along the straight line from the higher charge's minimum (x = 0) to the lower's (x = 1). A charge's relaxation energy is its energy at the other's structure above its own minimum. Its phonon energy is from the cell's curvature along Q about that minimum, and its Huang–Rhys factor counts the phonons in its relaxation. A barrier on the curves is the least classical energy at which the two states meet, with the carrier at its band's edge. Tunnelling or a crossing off the line can make a real activation energy far lower, and a repulsive centre's field adds to it. Marcus's is (released − λ)²/4λ, for the mean relaxation energy λ, where the two are within twofold. A capture is inverted if it releases more than the final charge's relaxation energy. Light's energies are vertical ones, between the level and that band's edge. They're given where they lie in the gap and both charges keep the carrier on the defect, and don't show that it glows. A width is at half height, for a Gaussian. It takes one vibration along the line for all those in the cell, and so is narrower than they would give wherever soft and stiff ones both take part. A cross-section is for direct capture by many phonons alone, into one final structure, and is the coefficient over √(3kT/m), with the density-of-states mass. It leaves out capture through excited or hydrogen-like states, other vibrations, Auger capture and light, so a real one can be far larger. The carrier is taken to be in its band, though many oxides trap holes by themselves. A host's atom between the sites, with an empty site beside it, has sometimes just swung aside by about 1 Å, with its bonds whole. A small v is a vacancy.", "notes_with_values_in_HSE06_unless_they_name_another_method": ["Some of these results are doubtful; see the notes after them."], "band_gap_eV": {"HSE06": 6.54, "DD-r²SCAN": 8.62, "HISS": 7.81, "r²SCAN": 5.69}, "level_above_valence_band_eV": {"HSE06": 1.29, "DD-r²SCAN": 2.16, "HISS": 1.76, "r²SCAN": 0.46}, "distance_between_the_minima_u½Å": {"HSE06": 5.6, "DD-r²SCAN": 5.8, "HISS": 5.71, "r²SCAN": 5.23}, "longest_move_of_an_atom_Å": {"HSE06": 1.05, "DD-r²SCAN": 1.09, "HISS": 1.07, "r²SCAN": 0.99}, "part_of_each_relaxation_energy_from_ions_beyond_the_cell_eV": 0.42, "states": [{"charge": 3, "net_spin_μB": 1, "structure_in_HSE06": "One C lies between the sites, with 1 O at 1.26 Å and 2 Mg at 2.01 Å. A 6-fold site of O is empty, 1.66 Å from the C.", "relaxation_is_a_rough_one_from_an_extended_curve_in": "r²SCAN", "relaxation_energy_eV": {"HSE06": 1.8, "DD-r²SCAN": 1.96, "HISS": 1.99, "r²SCAN": 1.58}, "phonon_energy_meV": {"HSE06": 24, "DD-r²SCAN": 25, "HISS": 25, "r²SCAN": 23}, "Huang_Rhys_factor": {"HSE06": 62.0, "DD-r²SCAN": 66.0, "HISS": 67.0, "r²SCAN": 54.0}}, {"charge": 2, "net_spin_μB": 2, "structure_in_HSE06": "One C lies 0.60 Å from a 6-fold site of O, with 1 O at 1.38 Å and 4 Mg at 2.10 to 2.30 Å. Of the host's other atoms, these have drawn apart: Mg–O from 2.10 to 3.07 Å and Mg–O from 2.10 to 3.08 Å.", "relaxation_energy_eV": {"HSE06": 2.48, "DD-r²SCAN": 2.66, "HISS": 2.65, "r²SCAN": 2.35}, "phonon_energy_meV": {"HSE06": 29, "DD-r²SCAN": 30, "HISS": 30, "r²SCAN": 30}, "Huang_Rhys_factor": {"HSE06": 75.0, "DD-r²SCAN": 80.0, "HISS": 79.0, "r²SCAN": 69.0}}], "electron_capture": {"reaction": "C_O(+3) + e⁻ → C_O(+2)", "centre": "attractive", "energy_released_eV": {"HSE06": 5.25, "DD-r²SCAN": 6.46, "HISS": 6.05, "r²SCAN": 5.23}, "barrier_on_the_curves_eV": {"HSE06": "not found, as too few points count", "DD-r²SCAN": "over 2.5", "HISS": "over 2.5", "r²SCAN": "not found, as too few points count"}, "Marcus's_barrier_eV": {"HSE06": 1.13, "DD-r²SCAN": 1.86, "HISS": 1.5, "r²SCAN": 1.36}, "emitted_light_eV": {"HSE06": 2.77, "DD-r²SCAN": 3.8, "HISS": 3.4, "r²SCAN": 2.88}, "its_width_at_0_K_eV": {"HSE06": 0.58, "DD-r²SCAN": 0.58, "HISS": 0.59, "r²SCAN": 0.59}, "absorbed_light_that_frees_the_carrier_eV": {"DD-r²SCAN": 8.43}, "doubts_on_the_cross_section": "The coupling along the line is very weak, as it is where symmetry forbids it, so other vibrations, or a band just past the edge, may carry the capture. An attractive centre often captures much faster through its hydrogen-like states.", "direct_multiphonon_cross_section_at_300_K_cm²": {"DD-r²SCAN": "under 1e-24", "HISS": "under 1e-24"}, "in_HSE06": {"coupling_eV_per_u½Å": 0.0002, "coupling_taken_at": "C_O(+2)", "Sommerfeld_factor_at_300_K": 30.0}}, "hole_capture": {"reaction": "C_O(+2) + h⁺ → C_O(+3)", "centre": "repulsive", "energy_released_eV": {"HSE06": 1.29, "DD-r²SCAN": 2.16, "HISS": 1.76, "r²SCAN": 0.46}, "barrier_on_the_curves_eV": {"HSE06": 0.06, "DD-r²SCAN": 0.01, "HISS": 0.01}, "Marcus's_barrier_eV": {"HSE06": 0.08, "DD-r²SCAN": 0.0, "HISS": 0.03, "r²SCAN": 0.29}, "emitted_light_eV": {"DD-r²SCAN": 0.2}, "absorbed_light_that_frees_the_carrier_eV": {"HSE06": 3.77, "DD-r²SCAN": 4.82, "HISS": 4.41, "r²SCAN": 2.81}, "doubts_on_the_cross_section": "A point charge overstates the repulsion of so heavy or weakly screened a carrier.", "direct_multiphonon_cross_section_at_300_K_cm²": {"HSE06": 6.4e-23, "DD-r²SCAN": 3.7e-22, "HISS": 3.2e-22, "r²SCAN": "under 1e-24"}, "its_range_among_the_hybrids_in_decades": 0.8, "in_HSE06": {"coupling_eV_per_u½Å": 0.001, "coupling_taken_at": "C_O(+3)", "Sommerfeld_factor_at_300_K": 5.8e-06, "coefficient_at_300_K_cm³_per_s": 5e-16, "cross_section_cm²": {"150 K": 1.1e-24, "450 K": 4.6e-22}, "its_activation_energy_near_300_K_eV": 0.14}}, "agreement_between_methods": {"the_level_lies": {"in the gap's lower half": "HSE06, DD-r²SCAN, HISS and r²SCAN"}, "the_lower_barrier_on_the_curves_is": {"the hole's": "DD-r²SCAN and HISS"}, "the_electron's_capture_is": {"inverted": "HSE06, DD-r²SCAN, HISS and r²SCAN"}, "the_hole's_capture_is": {"not inverted": "HSE06, HISS and r²SCAN", "inverted": "DD-r²SCAN"}, "range_of_λ_among_the_hybrids_as_percent_of_its_mean": 8}, "atoms_in_HSE06": {"orbital_that_takes_the_carrier": "By Löwdin's projections at x = 0.44 and one k-point, which can make like atoms differ, it has 63% on C1 (mostly p) and 13% on O1 (mostly p), and 1% on the half of the atoms that is furthest from the defect.", "bonds_and_near_distances_that_change_most_Å_from_+3_to_+2": ["Mg10–O1 2.292 → 3.078", "Mg9–O1 2.289 → 3.073", "O1–Mg1 2.474 → 1.956", "Mg2–O1 2.465 → 1.956", "Mg4–C1 2.772 → 2.296", "Mg3–C1 2.771 → 2.295"], "columns": "atom | place at x = 0, in Å from the defect's middle | move to x = 1, in Å | moments at x = 0 and 1, in μB | Bader charges likewise", "nearest_atoms": ["C1 | 0.00 0.58 -0.59 | 0.00 -0.74 0.74 | 0.52 1.10 | 0.28 -0.42", "O1 | 0.00 1.48 -1.47 | 0.00 -0.66 0.65 | 0.20 0.30 | -1.42 -1.40", "Mg1 | 0.00 -0.97 -1.85 | 0.00 0.11 0.03 | 0.06 0.07 | 1.70 1.72", "Mg2 | 0.00 1.86 0.96 | 0.00 -0.04 -0.10 | 0.06 0.07 | 1.70 1.72", "Mg3 | -2.24 -0.57 0.56 | 0.03 -0.01 0.01 | 0.00 0.07 | 1.73 1.73", "Mg4 | 2.24 -0.56 0.57 | -0.03 -0.01 0.01 | 0.00 0.07 | 1.73 1.73", "Mg5 | 0.00 -0.59 2.90 | 0.00 0.03 -0.12 | 0.00 0.03 | 1.73 1.74", "Mg6 | 0.00 -2.90 0.59 | 0.00 0.12 -0.04 | 0.00 0.03 | 1.73 1.74", "O2 | 2.05 -0.58 -1.51 | 0.08 -0.04 -0.04 | 0.02 0.03 | -1.69 -1.72", "O3 | -2.05 1.52 0.58 | -0.08 0.04 0.04 | 0.02 0.03 | -1.69 -1.72", "O4 | -2.05 -0.59 -1.52 | -0.08 -0.04 -0.04 | 0.02 0.03 | -1.69 -1.72", "O5 | 2.05 1.52 0.58 | 0.08 0.04 0.04 | 0.02 0.03 | -1.69 -1.72", "Mg7 | 2.25 1.54 -1.53 | -0.06 -0.07 0.07 | 0.01 0.01 | 1.74 1.74", "Mg8 | -2.25 1.54 -1.53 | 0.06 -0.07 0.07 | 0.01 0.01 | 1.74 1.74", "Mg9 | 0.00 1.52 -3.76 | 0.00 -0.01 -0.05 | 0.01 0.00 | 1.74 1.73", "Mg10 | 0.00 3.77 -1.51 | 0.00 0.05 0.00 | 0.01 0.00 | 1.74 1.73"]}, "curves_in_HSE06": {"columns": "x | Q in u½Å | the cell's energy in eV above its own minimum, of C_O(+3) | of C_O(+2). Brackets mark a point that the curve leaves out, as one charge's electrons are changing their state there or before it, and a dash one that wasn't obtained.", "points": ["-0.79 | -4.41 | 2.634 | –", "-0.62 | -3.48 | 1.440 | –", "-0.45 | -2.52 | 0.649 | (3.511)", "-0.28 | -1.59 | 0.219 | 2.930", "0.00 | 0.00 | 0.000 | 2.057", "0.11 | 0.62 | 0.023 | 1.744", "0.22 | 1.24 | 0.083 | 1.434", "0.33 | 1.87 | 0.173 | 1.127", "0.44 | 2.49 | 0.290 | 0.833", "0.56 | 3.11 | 0.437 | 0.562", "0.67 | 3.73 | 0.617 | 0.330", "0.78 | 4.35 | 0.835 | 0.152", "0.89 | 4.98 | 1.091 | 0.039", "1.00 | 5.60 | 1.380 | 0.000", "1.21 | 6.78 | 1.999 | 0.148", "1.42 | 7.97 | (2.655) | 0.616", "1.63 | 9.12 | – | 1.446", "1.82 | 10.16 | – | 2.673"]}, "host_crystal": {"primitive_cell_Å": ["2.1019 -2.1019 0.0000", "-2.1019 0.0000 -2.1019", "2.1019 2.1019 0.0000"], "supercell_matrix": [[1, 4, 5], [-1, -2, 3], [3, -2, -1]], "nearest_image_Å": 12.6, "means_over_directions_in_r²SCAN": {"optical_permittivity": 3.01, "static_permittivity": 9.8, "mean_longitudinal_optical_phonon_meV": 89}, "masses_of_one_band_and_valley_in_HSE06": {"electron": {"density_of_states": 0.36, "harmonic_mean": 0.36}, "hole": {"density_of_states": 2.3, "harmonic_mean": 0.86}}}, "notes_on_the_results": {"notes_with_values_in_HSE06_unless_they_name_another_method": ["This C_O(+3) lies 0.68 eV above the lowest that was found at that charge, and so is metastable. The level between the two charges' lowest states is at 1.95 eV from the valence band's edge.", "In C_O(+3), C has left its site.", "C_O(+3) is never the lowest charge (a negative U), by at least 0.41 eV: +4 and +1 are equal at 1.80 eV from the valence band's edge.", "C_O(+2) is never the lowest charge (a negative U), by at least 0.55 eV: +4 and +1 are equal at 1.80 eV from the valence band's edge.", "In HSE06, DD-r²SCAN, HISS and r²SCAN an atom moves by over 0.6 Å, so one straight vibration describes the change only roughly."]}, "run_times": ["HSE06 relaxation and search for lower electronic states in our DFT code, 4 runs (160 atoms): 23 to 38 s each on one H100.", "HSE06 in our DFT code: both charges' relaxations, the points of both curves, and the searches for lower electronic states (160 atoms): 234 s on one H100.", "HSE06 relaxation of the perfect supercell, and band edges in the primitive cell, in our DFT code (160 atoms): 14 s on one H200.", "HSE06 electron–phonon couplings with the band edges in our DFT code (160 atoms): 136 s on one H100.", "DD-r²SCAN in our DFT code: both charges' relaxations, the points of both curves, and the searches for lower electronic states (160 atoms): 408 s on one H100.", "DD-r²SCAN relaxation of the perfect supercell, and band edges in the primitive cell, in our DFT code (160 atoms): 20 s on one H200.", "HISS in our DFT code: both charges' relaxations, the points of both curves, and the searches for lower electronic states (160 atoms): 301 s on one H100.", "HISS relaxation of the perfect supercell, and band edges in the primitive cell, in our DFT code (160 atoms): 35 s on one H200.", "r²SCAN in our DFT code: both charges' relaxations, the points of both curves, and the searches for lower electronic states (160 atoms): 1,100 s on 32 vCPUs (AMD EPYC 9755).", "r²SCAN relaxation of the perfect supercell, and band edges in the primitive cell, in our DFT code (160 atoms): 13 s on 32 vCPUs (AMD EPYC)."]}